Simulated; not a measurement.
{"formula": "Ca4AsCl5", "space_group": "C2/m", "property": "effective masses", "method": {"name": "r²SCAN+rVV10 without spin–orbit coupling or phonons, as the bare bands' conductivity masses, averaged over each edge's carriers at 300 K", "program": "The DFT code and BoltzTraP2 26.3.1", "known_error": "In our tests against HSE06 with spin–orbit coupling, r²SCAN's mean masses were 8% off for the electrons of 12 semiconductors and 13% off for the holes of nine, which were mostly too light."}, "notes": ["A carrier's mass is the harmonic mean over directions.", "The distance to the next band is the least at one k-point, among the states within 0.1 eV of the edge.", "Coordinates of k are in the reciprocal axes of the conventional cell.", "The remaining notes are on the crystal's structure and ground state.", "The gap of a halide in r²SCAN+rVV10 is typically 25 to 35% too narrow, by our tests."], "structure": {"cell": {"a": 17.493, "b": 4.122, "c": 7.959, "beta": 107.62}, "sites": [["Ca", "4i", 0.1708, 0, 0.1241], ["Ca", "4i", 0.497, 0, 0.751], ["As", "2a", 0, 0, 0], ["Cl", "2c", 0, 0, 0.5], ["Cl", "4i", 0.3313, 0, 0.1284], ["Cl", "4i", 0.3296, 0, 0.6508]], "relaxed_in": "r²SCAN+rVV10", "starting_structure": "a calculated one from the Alexandria database"}, "values": {"electron_mass_mₑ": 0.55, "electron_masses_by_direction_mₑ": {"along b": 0.33, "along c": 0.44, "normal to the bc plane": 10}, "electron_density_of_states_mass_mₑ": 0.95, "effective_density_of_conduction_states_at_300_K_per_cm3": 2.3e+19, "conduction_bottom_at": "zone-boundary point k = (1, 0, 0)", "distance_to_the_next_conduction_band_eV": 0.8, "hole_mass_mₑ": 0.89, "hole_masses_by_direction_mₑ": {"along b": 0.32, "at 4° from c": 5.2, "at 4° from the normal to the bc plane": 21}, "hole_density_of_states_mass_mₑ": 2.1, "effective_density_of_valence_states_at_300_K_per_cm3": 7.7e+19, "valence_top_at": "Γ", "distance_to_the_next_valence_band_eV": 0.69}, "ground_state": {"method": "r²SCAN+rVV10", "program": "dft", "energy_above_hull_meV_per_atom": 21, "magnetic_order": "none"}, "run_times": {"this_property": ["r²SCAN+rVV10 single point with band energies, 5 runs (10 atoms, 36 k-points): from 7 s (bands at 217 k-points) to 17 s (bands at 320 k-points) on 16 vCPUs (Intel Xeon), summing to 59 s.", "r²SCAN+rVV10 single point with band energies (10 atoms, 36 k-points, bands at 23 k-points): 23 s on 4 vCPUs (Intel Xeon).", "BoltzTraP2, band interpolation and Boltzmann transport (10 atoms, 3 bands, 527 irreducible k-points): 20 s on 4 vCPUs (AMD EPYC).", "Together these used 19 vCPU-minutes."]}}